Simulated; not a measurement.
{"formula": "SrCuSi2", "space_group": "Pnma", "property": "relaxed structure and formation energy", "method": {"name": "r²SCAN", "program": "dft", "known_error": "On alloys and other crystals with few anions or none in our tests, it missed measured formation enthalpies by 0.05 eV per atom and volumes by 1.5% on average. Its competing phases and elements may have used any of our builds. Put on one zero, their energies agreed within 0.13 meV per atom in nine of ten, but about one magnetic run in fifty ended in another state."}, "notes": ["A learned potential took the relaxation's first steps, and DFT finished it. No distortion of lower symmetry was looked for, except any that an order of spins or orbitals brings, so the crystal may be unstable against one.", "The hull is built from a list of measured and predicted phases of these elements, in the same method. Most of those were relaxed by a learned potential and then loosely by DFT, which in a few left the potential's cell as it was.", "In our tests the cohesive energies of 22 transition metals missed by 0.4 eV per atom on average, and a compound carries its elements' errors in proportion.", "The states at the Fermi level are averaged over about 0.1 eV.", "A label such as Si1 counts that element's sites, in the structure's order.", "The formation energy is relative to fcc Sr (ferromagnetic in r²SCAN, unlike the real metal; the moments lower that metal by about 8 meV per Sr atom), fcc Cu and diamond Si."], "values": {"formation_energy_eV_per_atom": -0.379, "energy_above_hull_meV_per_atom": 59, "cohesive_energy_eV_per_atom": 4.14, "band_gap_eV": 0.0, "states_at_fermi_level_per_eV_per_atom": 0.3, "unenhanced_sommerfeld_coefficient_mJ_per_K2_per_mol_of_atoms": 0.71, "density_g_per_cm3": 4.39, "volume_Å3_per_atom": 19.59, "magnetic_order": "none", "dimensions_of_bonding": 3, "is_polar": false, "nearest_neighbours_Å": {"Si–Si": 2.36, "Cu–Si": 2.46, "Sr–Si": 3.13}, "neighbours": {"Sr": "9 Si at 3.13 to 3.36 Å, 5 Cu at 3.17 to 3.63 Å and 2 Sr at 3.95 Å", "Cu": "5 Si (1 at 2.46 and 4 at 2.50 Å), 5 Sr at 3.17 to 3.63 Å and 2 Cu at 3.19 Å", "Si1": "2 Si at 2.36 and 2.45 Å, 3 Cu (1 at 2.46 and 2 at 2.50 Å) and 4 Sr (2 at 3.13 and 2 at 3.36 Å)", "Si2": "2 Si at 2.36 and 2.45 Å, 2 Cu at 2.50 Å and 5 Sr (2 at 3.15, 1 at 3.16 and 2 at 3.28 Å)"}, "lowest_mixture_of_other_formulas": [{"formula": "Sr2CuSi3", "space_group": "Fmmm", "share_of_atoms": 0.706, "formation_energy_eV_per_atom": -0.549, "structure_is_from": "OQMD"}, {"formula": "SrCu9Si4", "space_group": "I4/mcm", "share_of_atoms": 0.206, "formation_energy_eV_per_atom": -0.243, "structure_is_from": "the Materials Project"}, {"formula": "Si", "share_of_atoms": 0.088}], "energy_above_that_mixture_meV_per_atom": 59}, "structure": {"cell": {"a": 7.11, "b": 4.087, "c": 10.788}, "sites": [["Sr", "4c", 0.128, 0.25, 0.1322], ["Cu", "4c", 0.131, 0.25, 0.4263], ["Si", "4c", 0.039, 0.25, 0.6458], ["Si", "4c", 0.2077, 0.25, 0.8443]], "relaxed_in": "r²SCAN", "before_relaxation": {"source": "a calculated one from the Alexandria database", "space_group": "Pnma", "cell": {"a": 7.11, "b": 4.121, "c": 10.82}, "sites": [["Sr", "4c", 0.1286, 0.25, 0.1329], ["Cu", "4c", 0.1321, 0.25, 0.4278], ["Si", "4c", 0.0392, 0.25, 0.6468], ["Si", "4c", 0.2056, 0.25, 0.8445]]}}, "notes_on_the_results": {"notes": ["Another structure of this formula, one built by analogy with a form of SrCuSn₂, in space group Cmcm, lies 3 meV per atom above the crystal, which counts as a tie, and its volume is about 2% smaller.", "No moments survive from a start with parallel spins."]}, "run_times": {"relaxation_and_ground_state": ["The learned potential PET-MAD, first guess at the structure, which DFT may not use (16 atoms): 17 s on 4 vCPUs (AMD EPYC).", "r²SCAN single point, 2 runs (16 atoms): 28 s (36 k-points, spin-polarised) and 42 s (120 k-points, light settings) on 4 vCPUs (Intel Xeon).", "r²SCAN single point, 2 runs (16 atoms): 12 s (270 k-points) and 12 s (120 k-points, spin-polarised, light settings) on 16 vCPUs (Intel Xeon).", "r²SCAN relaxation (16 atoms, 120 k-points, 6 steps): 19 s on 16 vCPUs (Intel Xeon).", "r²SCAN single point with band energies (16 atoms, 144 k-points, bands at 150 k-points): 15 s on 16 vCPUs (Intel Xeon).", "Together these used 21 vCPU-minutes."]}}